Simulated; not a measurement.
{"formula": "SrIrGa3", "space_group": "I4mm", "property": "orbital make-up of the electronic states", "method": {"name": "r²SCAN, with Löwdin's projections of the states", "program": "our DFT code", "known_error": "In our tests on 61 crystals, our DFT code and VASP agreed within 0.05 eV on a centre and 1 point on a share nine times in ten, but another choice of orbitals often changes a share by 10 to 60% of itself, and typically moves a centre by 0.1 eV, or by 0.3 for an early metal's d and 0.7 for a metal's p."}, "notes": ["Our DFT code projects the states on free atoms' orbitals, made orthogonal by Löwdin's method, and our own script averages over energy, so counts and shares are approximate.", "A shell's centre is the mean energy of the middle 80% of its filled states, over all its element's atoms, and its marks are the means around their 10% and 90% points. Its count includes its share of the bonds, so a formally empty shell has one too.", "Energies are from the Fermi level, and states are counted down to −12 eV, or −17 for Ga 4s and Ga 4p. A shell may have gaps between its marks, so its centre is a mean and needn't be a level. Weight in a distant band can pull a mark far out, and the centre too.", "Densities of states are of both spins, and are converged to about 5%, except beside narrow peaks and in dips. Those at the Fermi level are averaged over about 0.1 eV, so beside a steep edge they take in its tail.", "The rest of the states lies in shells that aren't named, such as most elements' outer s, or in no orbital, as between the atoms. Most metals' empty p shells aren't projected on, so their neighbours' counts and shares take in part of that weight.", "The empty d shell of Sr is projected on for the shares, and not for the counts.", "The d shell of Sr is wide enough to take in part of the neighbours' states, so its weight at the Fermi level can be too high.", "These states are calculated without spin–orbit coupling, which would split Ir 5d."], "structure": {"cell": {"a": 4.391, "c": 10.542}, "sites": [["Sr", "2a", 0, 0, 0], ["Ir", "2a", 0, 0, 0.3675], ["Ga", "2a", 0, 0, 0.5992], ["Ga", "4b", 0, 0.5, 0.2545]], "relaxed_in": "r²SCAN", "starting_structure": "a calculated one from the Open Quantum Materials Database"}, "values": {"filled_shells": {"Ir 5d": {"electrons_per_atom": 8.2, "centre_eV": -2.52, "lower_mark_eV": -4.3, "upper_mark_eV": -1.0}, "Ga 4s": {"electrons_per_atom": 1.2, "centre_eV": -6.33, "lower_mark_eV": -9.2, "upper_mark_eV": -2.1}, "Ga 4p": {"electrons_per_atom": 2.2, "centre_eV": -3.07, "lower_mark_eV": -7.4, "upper_mark_eV": -0.5}}, "states_at_the_fermi_level_per_eV_per_atom": 0.47, "mean_states_per_eV_per_atom_in_ranges_from_the_fermi_level": {"−1.5 to 0 eV": 0.54, "−0.3 to 0 eV": 0.46, "0 to 0.3 eV": 0.46, "0 to 1.5 eV": 0.42}, "shares_at_the_fermi_level_percent": {"Ga 4p": 47, "Ir 5d": 24, "Sr 4d": 18, "Ga 4s": 6, "the rest": 6}, "states_at_the_fermi_level_per_eV_per_atom_of_its_element": {"Sr 4d": 0.41, "Ir 5d": 0.56, "Ga 4s": 0.05, "Ga 4p": 0.37}}, "ground_state": {"method": "r²SCAN", "program": "our DFT code", "energy_above_hull_meV_per_atom": 44, "magnetic_order": "none"}, "notes_on_the_results": {"notes": ["Within 1.5 eV of the Fermi level the density of states, per eV and atom and averaged over about 0.1 eV, is highest (0.71) at −0.95 eV. Within 1.5 eV of the Fermi level it is lowest (0.26) at the upper end of that range.", "The remaining notes are on the crystal's structure and ground state.", "Another structure of this formula, one from Alexandria in space group Cmcm, lies 23 meV per atom below the crystal."]}, "run_times": {"this_property": ["Our DFT code, r²SCAN single point with density of states, 2 runs (5 atoms, 9×9×9 k-mesh, 16×16×16 k-mesh for the density of states): 61 to 96 s each on 4 vCPUs (Intel Xeon).", "Of these, the runs added for the analysis of the shells (methods run: r²SCAN) used 4.1 vCPU-minutes.", "Of these, the runs added for the analysis of the Fermi level (methods run: r²SCAN) used 6.4 vCPU-minutes.", "A calculation may also rest on runs that weren't added for it."]}}